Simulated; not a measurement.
{"formula": "Sc3Co5B2", "space_group": "P4/mbm", "property": "relaxed structure and formation energy", "method": {"name": "r²SCAN", "program": "dft", "known_error": "On magnetic metals in our tests, it missed measured formation enthalpies by 0.08 eV per atom and volumes by 2% on average. Its competing phases and elements may have used any of our builds. Put on one zero, their energies agreed within 0.13 meV per atom in nine of ten, but about one magnetic run in fifty ended in another state."}, "notes": ["A learned potential took the relaxation's first steps, and DFT finished it. No distortion of lower symmetry was looked for, except any that an order of spins or orbitals brings, so the crystal may be unstable against one.", "The hull is built from a list of measured and predicted phases of these elements, in the same method. Most of those were relaxed by a learned potential and then loosely by DFT, which in a few left the potential's cell as it was.", "In our tests the cohesive energies of 22 transition metals missed by 0.4 eV per atom on average, and a compound carries its elements' errors in proportion.", "The states at the Fermi level are averaged over about 0.1 eV.", "A label such as Sc1 counts that element's sites, in the structure's order.", "The formation energy is relative to hcp Sc (ferromagnetic in r²SCAN, unlike the real metal; the moments lower that metal by about 40 meV per Sc atom), ferromagnetic fcc Co (lower in r²SCAN than its usual form) and α-rhombohedral B.", "Our list of phases has no other structure of this formula, so none was compared.", "r²SCAN puts the magnetic metals Cr, Fe and Co too low in energy beside many of their compounds, so one that has been made can seem unstable, most of all where that element is among its competing phases. In our tests, the formation energies of CoSb, Co₂P, Zr₂Co, HfCo₂, FeGe, FeSi and Cr₃Si lay about 0.1 to 0.2 eV per atom above measured ones, but those of Pt's alloys with Cr or Fe (CrPt₃, FePt, FePt₃ and Fe₃Pt) lay about as far below.", "r²SCAN can give a metal moments that are too large, or that the real one lacks, and can choose the wrong order."], "caution": "Some of these results are doubtful; see the notes after them.", "structure": {"cell": {"a": 8.935, "c": 2.969}, "sites": [["Sc", "2a", 0, 0, 0], ["Sc", "4g", 0.1756, 0.6756, 0], ["Co", "2c", 0, 0.5, 0.5], ["Co", "8j", 0.07, 0.231, 0.5], ["B", "4g", 0.3812, 0.8812, 0]], "relaxed_in": "r²SCAN", "before_relaxation": {"source": "a calculated one from the Alexandria database", "space_group": "P4/mbm", "cell": {"a": 8.961, "c": 2.993}, "sites": [["Sc", "2a", 0, 0, 0], ["Sc", "4g", 0.1754, 0.6754, 0], ["Co", "2c", 0, 0.5, 0.5], ["Co", "8j", 0.07, 0.2311, 0.5], ["B", "4g", 0.3804, 0.8804, 0]]}}, "values": {"formation_energy_eV_per_atom": -0.41, "energy_above_hull_meV_per_atom": 31, "cohesive_energy_eV_per_atom": 5.22, "band_gap_eV": 0.0, "states_at_fermi_level_per_eV_per_atom": 0.32, "unenhanced_sommerfeld_coefficient_mJ_per_K2_per_mol_of_atoms": 0.74, "density_g_per_cm3": 6.32, "volume_Å3_per_atom": 11.85, "magnetic_order": "ferrimagnetic", "kind_of_order_is_decided_in_this_method": false, "net_moment_μB_per_formula_unit": 0.22, "dimensions_of_bonding": 3, "is_polar": false, "nearest_neighbours_Å": {"Co–B": 2.05, "Sc–B": 2.6, "Sc–Co": 2.62}, "neighbours": {"Sc1": "8 Co at 2.62 Å and 6 Sc (2 at 2.97 and 4 at 3.30 Å)", "Sc2": "3 B (1 at 2.60 and 2 at 2.68 Å), 10 Co (2 at 2.67, 4 at 2.76 and 4 at 2.78 Å) and 4 Sc (2 at 2.97 and 2 at 3.30 Å)", "Co1": "4 B at 2.11 Å, 4 Co at 2.48 Å and 4 Sc at 2.67 Å", "Co2": "2 B at 2.05 Å (93° apart), 2 Co at 2.48 and 2.51 Å and 6 Sc (2 at 2.62, 2 at 2.76 and 2 at 2.78 Å)", "B": "6 Co (4 at 2.05 and 2 at 2.11 Å) and 3 Sc (1 at 2.60 and 2 at 2.68 Å) [BCo₆Sc₃ tricapped trigonal prism]"}, "lowest_mixture_of_other_formulas": [{"formula": "ScCo2", "space_group": "Fd-3m", "share_of_atoms": 0.6, "formation_energy_eV_per_atom": -0.275, "structure_is_from": "the Materials Project"}, {"formula": "ScCo2B2", "space_group": "I4/mmm", "share_of_atoms": 0.25, "formation_energy_eV_per_atom": -0.562, "structure_is_by_analogy": true}, {"formula": "ScB2", "space_group": "P6/mmm", "share_of_atoms": 0.15, "formation_energy_eV_per_atom": -0.903, "structure_is_from": "the Materials Project"}], "energy_above_that_mixture_meV_per_atom": 31}, "notes_on_the_results": {"notes": ["Another order lies about as low in the rougher runs, and the net moment is small, so the kind of order isn't decided.", "The relaxed crystal is itself among the listed phases, one built by analogy with a form of Sc₃Rh₅B₂."]}, "run_times": {"relaxation_and_ground_state": ["The learned potential PET-OMat, first guess at the structure, which DFT may not use (20 atoms): 7 s on 4 vCPUs (Intel Xeon).", "r²SCAN single point, 2 runs (20 atoms): 14 s (40 k-points, spin-polarised) and 16 s (224 k-points, light settings) on 4 vCPUs (AMD EPYC).", "r²SCAN single point, 71 runs (20 atoms, spin-polarised): from 9 s (256 k-points, light settings) to 4.8 min (224 k-points, light settings) on 16 vCPUs, summing to 80 min.", "r²SCAN relaxation, 4 runs (20 atoms, spin-polarised): from 24 s (162 k-points, 5 steps) to 63 s (352 k-points, 4 steps) on 16 vCPUs, summing to 3.1 min.", "r²SCAN single point, 6 runs (spin-polarised, light settings): from 66 s (40 atoms, 128 k-points) to 5.3 min (20 atoms, 224 k-points) on 16 vCPUs, summing to 13 min.", "r²SCAN single point, 4 runs (20 atoms, 224 k-points, spin-polarised, light settings): 4.2 to 5.4 min each on 32 vCPUs (AMD EPYC), summing to 19 min.", "r²SCAN single point with band energies (20 atoms, 352 k-points, bands at 131 k-points, spin-polarised): 79 s on 16 vCPUs (Intel Xeon).", "Together these used 36 vCPU-hours."]}}